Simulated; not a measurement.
{"formula": "Ti2MnCu", "space_group": "P4/mmm", "property": "plasma frequency and Fermi velocity", "method": {"name": "r²SCAN", "program": "The DFT code and BoltzTraP2 26.3.1", "known_error": "In our tests on 28 metals, its plasma frequencies missed the measured ones by 13% in the median and were mostly too high, most of all in the magnets Fe and FeSn, at 1.7 and 2.6 times the measured."}, "notes": ["BoltzTraP2 interpolated the bands from 324 irreducible k-points. The sums over the Fermi surface are at 300 K, without spin–orbit coupling. The plasma frequency is Drude's, unscreened. All electrons are taken to have one mean free path λ, which isn't calculated. Correlations that make electrons heavier are left out."], "caution": "The crystal's structure or ground state is in some doubt; see the notes after the results.", "structure": {"cell": {"a": 3.023, "c": 5.959}, "sites": [["Ti", "2g", 0, 0, 0.2349], ["Mn", "1c", 0.5, 0.5, 0], ["Cu", "1d", 0.5, 0.5, 0.5]], "relaxed_in": "r²SCAN", "starting_structure": "a calculated one from the Open Quantum Materials Database"}, "values": {"plasma_frequency_eV": 4.36, "rms_fermi_velocity_1e5_m_per_s": 3.31, "resistivity_times_mean_free_path_1e-16_ohm_m2": 9.11, "lowest_plasma_frequency_eV": 4.14, "highest_plasma_frequency_eV": 4.77, "resistivity_times_mean_free_path_along_best_axis_1e-16_ohm_m2": 7.86, "resistivity_times_mean_free_path_along_worst_axis_1e-16_ohm_m2": 9.89}, "ground_state": {"method": "r²SCAN", "program": "dft", "energy_above_hull_meV_per_atom": 15, "magnetic_order": "none"}, "notes_on_the_results": {"notes": ["The plasma frequency is 4.14 eV in the ab plane and 4.77 along c, with a root mean square of 4.36. On their own k-mesh, these sums have 0.90 states per eV and atom at the Fermi level.", "The resistivity times λ is 9.89 × 10⁻¹⁶ Ω m² in the ab plane and 7.86 along c, with a harmonic mean of 9.11.", "The remaining notes are on the crystal's structure and ground state.", "Learned potentials relaxed some other structures of this formula and put them higher, and DFT didn't calculate them, so one may still be lower."]}, "run_times": {"this_property": ["r²SCAN single point with band energies, 3 runs (4 atoms, 810 k-points): from 8 s (bands at 324 k-points) to 11 s (bands at 320 k-points) on 4 vCPUs (AMD EPYC), summing to 30 s.", "BoltzTraP2, band interpolation and Boltzmann transport, 2 runs (4 atoms, 4 bands): 7 s (135 irreducible k-points) and 7 s (324 irreducible k-points) on 4 vCPUs (AMD EPYC).", "Together these used 2.9 vCPU-minutes."]}}